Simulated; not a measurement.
{"formula": "K2S3O6", "space_group": "Pnma", "property": "orbital make-up of the electronic states", "method": {"name": "r²SCAN, with Löwdin's projections of the states", "program": "our DFT code", "known_error": "In our tests on 61 crystals, our DFT code and VASP agreed within 0.05 eV on a centre and 1 point on a share nine times in ten, but another choice of orbitals often changes a share by 10 to 60% of itself, and typically moves a centre by 0.1 eV, or by 0.3 for an early metal's d and 0.7 for a metal's p."}, "notes": ["Our DFT code projects the states on free atoms' orbitals, made orthogonal by Löwdin's method, and our own script averages over energy, so counts and shares are approximate.", "A shell's centre is the mean energy of the middle 80% of its filled states, over all its element's atoms, and its marks are the means around their 10% and 90% points. Its count includes its share of the bonds, so a formally empty shell has one too.", "What a shell has below the lowest energy that is counted, as in the 2s bands of N, O and F, is left out, so its count can be short.", "Energies are from the valence-band top, and states are counted down to −12 eV, or −17 for K 3p. A shell may have gaps between its marks, so its centre is a mean and needn't be a level. Weight in a distant band can pull a mark far out, and the centre too.", "The shares of the highest filled and the lowest empty state are means over any states that are degenerate with them. Those within 0.3 eV can differ, since a flatter band nearby can outweigh that state.", "The rest of the states lies in shells that aren't named, such as most elements' outer s, or in no orbital, as between the atoms. Most metals' empty p shells aren't projected on, so their neighbours' counts and shares take in part of that weight.", "The remaining notes are on the crystal's structure and ground state.", "The gap in r²SCAN is typically 20 to 30% too narrow, by our tests."], "values": {"filled_shells": {"K 3p": {"electrons_per_atom": 6.0, "centre_eV": -11.79, "lower_mark_eV": -11.9, "upper_mark_eV": -11.7}, "S 3p": {"electrons_per_atom": 2.4, "centre_eV": -4.26, "lower_mark_eV": -8.7, "upper_mark_eV": -0.5}, "O 2p": {"electrons_per_atom": 4.9, "centre_eV": -3.53, "lower_mark_eV": -7.0, "upper_mark_eV": -1.3}}, "shares_within_0.3_eV_of_the_valence_band_top_percent": {"S 3p": 76, "O 2p": 23, "the rest": 1}, "shares_within_0.3_eV_of_the_conduction_band_bottom_percent": {"S 3p": 55, "O 2p": 17, "the rest": 28}, "shares_of_the_highest_filled_state_percent": {"S 3p": 76, "O 2p": 23, "the rest": 1}, "shares_of_the_lowest_empty_state_percent": {"S 3p": 53, "O 2p": 17, "the rest": 30}}, "structure": {"cell": {"a": 9.818, "b": 5.726, "c": 13.676}, "sites": [["K", "4c", 0.1316, 0.25, 0.0907], ["K", "4c", 0.1769, 0.25, 0.7608], ["S", "4c", 0.031, 0.25, 0.3219], ["S", "4c", 0.0926, 0.25, 0.4703], ["S", "4c", 0.305, 0.25, 0.4699], ["O", "4c", 0.3255, 0.25, 0.576], ["O", "4c", 0.3836, 0.25, 0.1648], ["O", "8d", 0.0826, 0.0376, 0.2764], ["O", "8d", 0.1448, 0.5381, 0.9228]], "relaxed_in": "r²SCAN", "starting_structure": "a calculated one from the Materials Project"}, "ground_state": {"method": "r²SCAN", "program": "our DFT code", "energy_above_hull_meV_per_atom": 41, "magnetic_order": "none"}, "notes_on_the_results": {"notes": ["The highest energy at which K 3p holds most of the states is −11.70 eV, and the next band begins 1.25 eV above that."]}, "run_times": {"this_property": ["Our DFT code, r²SCAN single point with density of states (44 atoms, 45 k-points, 240-point k-mesh for the density of states): 62 s on 16 vCPUs (AMD EPYC)."]}}